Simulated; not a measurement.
{"formula": "K3B6O10Cl", "space_group": "R3m", "property": "an insulator's band gap by Slater's half-occupation idea, a semilocal stand-in for GW", "method": {"name": "the DFT-1/2 method, starting from the crystal as relaxed in r²SCAN", "program": "VASP 6.6.1; Quantum ESPRESSO 7.5 for the free atoms' tabulated potentials", "run_in": "PBEsol-1/2", "in_general": "Ferreira, Marques and Teles's method (2008) adds to PBEsol the change in an atom's potential on losing half an electron, cut off to give the widest gap. It is self-consistent, without spin–orbit coupling. Against Tran and Blaha's measured gaps (2017), ours average 0.3 eV too wide for 32 semiconductors (at worst 1.0), and too narrow for five wide-gap oxides (0.5), seven wide-gap halides (1.0), and copper(I) oxide and halides (0.9). Quantum ESPRESSO's atomic code gives that change in the potential, and VASP the levels. Our own scripts trim the change, add it to the PAW data, choose the shells and radii, and find the band edges.", "caveats": ["Its base functional and its rule for d shells were kept here partly because the alternatives overshot measured gaps further, and this crystal may have been among those compared."]}, "values": {"band_gap_in_PBEsol-1/2_in_eV": 8.17, "excess_of_the_least_direct_gap_over_the_band_gap_in_PBEsol-1/2_in_eV": 0}, "structure": {"cell": {"a": 10.073, "c": 8.86}, "sites": [["K", "9b", 0.1538, 0.8462, 0], ["B", "9b", 0.1506, 0.8494, 0.5538], ["B", "9b", 0.246, 0.754, 0.3354], ["O", "3a", 0, 0, 0.6601], ["O", "9b", 0.2228, 0.7772, 0.4925], ["O", "18c", 0.0994, 0.4319, 0.257], ["Cl", "3a", 0, 0, 0.2098]], "relaxed_in": "r²SCAN", "starting_structure": "a measured one from the Crystallography Open Database"}, "notes_on_the_results": {"notes": ["Band gap in PBEsol-1/2, by VASP, on the structure that r²SCAN gave: 8.17 eV, direct, at Γ.", "In plain PBEsol, the valence top's projection on the atoms' orbitals is 94% Cl p. O 2p came to hold a quarter of it once another shell had been corrected. Half an electron was taken from each of Cl 3p and O 2p.", "The radii were scanned on a coarser k-mesh, where plain PBEsol gives a gap of 5.37 eV. With Cl 3p's potential cut off at 2.05, 2.40 and 2.80 Å, the gap is 8.04, 8.17 and 7.91 eV, against 5.45 without it, so 2.33 Å was taken, at the peak of a curve through those. With O 2p's potential cut off at 1.11, 1.30 and 1.53 Å, the gap is 7.74, 8.18 and 7.77 eV, against 5.30 without it, so 1.31 Å was taken, at the peak of a curve through those.", "With the correction, the projection is 96% Cl p at the valence top, and 68% K s and 13% O s at the conduction bottom. Only 51% of the bottom projects on the atoms' orbitals, so much of it lies outside their spheres, which those shares don't show.", "Band gap in r²SCAN itself, by our DFT code in the ground state: 6.11 eV, direct, at Γ."]}, "run_times": {"this_calculation": ["VASP, PBEsol-1/2 ground state and band-edge search, with the coarser runs that choose the correction (20 atoms, 54 k-points): 6.5 min on 16 vCPUs (AMD EPYC)."]}}